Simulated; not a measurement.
{"formula": "AgAlS2", "space_group": "I-42d", "property": "core-level shift in X-ray photoemission", "of": {"line": "Ag 3d", "reference": "silver, in space group 225"}, "method": {"name": "r²SCAN without spin–orbit coupling, with a core electron taken out of one atom in a supercell of 64 atoms, and the valence electrons relaxed (ΔSCF). Our own script subtracts the reference crystal's result", "program": "VASP 6.6.1, with our DFT code and pydefect 0.10.1 for a charged supercell's images", "known_error": "In our tests on 31 lines of mostly covalent crystals with a gap and no oxygen or halogen, it missed the measured shifts by 0.3 eV on average, usually too high, and by about 0.9 in diamond, AlN and ZnS, while in ionic oxides most shifts were about 1 eV too high."}, "notes": ["The hole leaves the supercell charged. The screening part includes a correction of +0.36 eV for its periodic images, with the electrons' permittivity of 5.0 to 5.4 that our DFT code gives in r²SCAN.", "Counted from the valence band's top, as the known error's measurements of such crystals are too, a shift tells as much of that top as of the atom's charge. Counted from the Fermi level, as most spectra are, the line would lie higher by up to that top's real distance from the conduction band. The top is r²SCAN's, whose error differs between kinds of state, so a small shift between two crystals with unlike tops may be the functional's.", "A positive shift is a higher binding energy than the reference's. The initial-state part is from the level's depth in the ground state, and the screening part is positive where the hole is screened less well than in the reference. Satellites, vibrations and surfaces are left out.", "The level's depth is from the crystal's own cell, and the screening part from two runs of the supercell with the same settings, with the hole and without. There the hole's atom is a species of its own, and the others may have softer PAW files.", "The reference was calculated at its measured structure.", "The remaining notes are on the crystal's structure and ground state.", "r²SCAN puts Cu's and Ag's filled d levels too high, so such a compound's gap is typically 0.6 to 1.1 eV too narrow, and can close."], "structure": {"cell": {"a": 5.732, "c": 10.34}, "sites": [["Ag", "4a", 0, 0, 0], ["Al", "4b", 0, 0, 0.5], ["S", "8d", 0.2953, 0.25, 0.125]], "relaxed_in": "r²SCAN", "starting_structure": "a measured one from the Crystallography Open Database"}, "values": {"binding_energy_from_the_valence_band_top_eV": 367.11, "binding_energy_shift_eV": -1.19, "initial_state_part_eV": -2.3, "screening_part_eV": 1.11, "counted_from": "the valence band's top", "reference_counted_from": "the Fermi level"}, "ground_state": {"method": "r²SCAN", "program": "our DFT code", "energy_above_hull_meV_per_atom": 0, "magnetic_order": "none"}, "run_times": {"this_property": ["Our DFT code, r²SCAN DFPT permittivity and Born charges with their ground state (8 atoms, 5×5×5 k-mesh, 5×5×5 k-mesh for the density and further k-points of its own for the field's response): 10 s on 16 vCPUs (AMD EPYC).", "pydefect, image-charge correction: 2 s on 4 vCPUs (AMD EPYC).", "Its runs, timed or not, include those on its reference."]}}